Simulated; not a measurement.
{"formula": "C6H4Cl2O2S", "space_group": "P2_1/c", "property": "orbital make-up of the electronic states", "method": {"name": "r²SCAN+rVV10, with Löwdin's projections of the states", "program": "our DFT code", "known_error": "In our tests on 61 crystals, our DFT code and VASP agreed within 0.05 eV on a centre and 1 point on a share nine times in ten, but another choice of orbitals often changes a share by 10 to 60% of itself, and typically moves a centre by 0.1 eV, or by 0.3 for an early metal's d and 0.7 for a metal's p."}, "notes": ["Our DFT code projects the states on free atoms' orbitals, made orthogonal by Löwdin's method, and our own script averages over energy, so counts and shares are approximate.", "A shell's centre is the mean energy of the middle 80% of its filled states, over all its element's atoms, and its marks are the means around their 10% and 90% points. Its count includes its share of the bonds, so a formally empty shell has one too.", "Energies are from the valence-band top, and states are counted down to −12 eV. A shell may have gaps between its marks, so its centre is a mean and needn't be a level. Weight in a distant band can pull a mark far out, and the centre too.", "The shares of the highest filled and the lowest empty state are means over any states that are degenerate with them. Those within 0.3 eV can differ, since a flatter band nearby can outweigh that state.", "The rest of the states lies in shells that aren't named, such as most elements' outer s, or in no orbital, as between the atoms.", "The remaining notes are on the crystal's structure and ground state.", "In a crystal of molecules, the gap in r²SCAN+rVV10 was typically 35 to 45% narrower than by G₀W₀ in our tests."], "caution": "Some of these results are doubtful; see the notes after them.", "values": {"filled_shells": {"C 2p": {"electrons_per_atom": 2.5, "centre_eV": -5.86, "lower_mark_eV": -9.6, "upper_mark_eV": -1.1}, "H 1s": {"electrons_per_atom": 0.7, "centre_eV": -6.03, "lower_mark_eV": -10.2, "upper_mark_eV": -3.1}, "O 2p": {"electrons_per_atom": 4.3, "centre_eV": -5.3, "lower_mark_eV": -9.4, "upper_mark_eV": -1.5}, "S 3p": {"electrons_per_atom": 3.8, "centre_eV": -4.04, "lower_mark_eV": -8.1, "upper_mark_eV": -0.6}, "Cl 3p": {"electrons_per_atom": 5.0, "centre_eV": -4.11, "lower_mark_eV": -7.5, "upper_mark_eV": -2.2}}, "shares_within_0.3_eV_of_the_valence_band_top_percent": {"C 2p": 60, "Cl 3p": 22, "O 2p": 13, "S 3p": 2, "H 1s": 1, "the rest": 2}, "shares_within_0.3_eV_of_the_conduction_band_bottom_percent": {"C 2p": 60, "S 3p": 13, "Cl 3p": 7, "O 2p": 4, "H 1s": 1, "the rest": 15}, "shares_of_the_highest_filled_state_percent": {"C 2p": 62, "Cl 3p": 23, "O 2p": 11, "H 1s": 1, "S 3p": 1, "the rest": 2}, "shares_of_the_lowest_empty_state_percent": {"C 2p": 54, "S 3p": 10, "Cl 3p": 9, "O 2p": 4, "H 1s": 3, "the rest": 21}}, "structure": {"cell": {"a": 5.015, "b": 7.717, "c": 19.449, "beta": 91.72}, "sites": [["C", "4e", 0.0319, 0.0354, 0.1573], ["C", "4e", 0.1232, 0.2165, 0.5948], ["C", "4e", 0.1485, 0.5192, 0.3965], ["C", "4e", 0.1842, 0.01, 0.2696], ["C", "4e", 0.1909, 0.1879, 0.1519], ["C", "4e", 0.4369, 0.0981, 0.2488], ["H", "4e", 0.0429, 0.1036, 0.2899], ["H", "4e", 0.2284, 0.5906, 0.8074], ["H", "4e", 0.4266, 0.5044, 0.2731], ["H", "4e", 0.4656, 0.6624, 0.2073], ["O", "4e", 0.0607, 0.5765, 0.7106], ["O", "4e", 0.3809, 0.2331, 0.1989], ["S", "4e", 0.1318, 0.6893, 0.4537], ["Cl", "4e", 0.2609, 0.0235, 0.5723], ["Cl", "4e", 0.3661, 0.1479, 0.9101]], "relaxed_in": "r²SCAN+rVV10", "starting_structure": "a measured one from the Crystallography Open Database"}, "ground_state": {"method": "r²SCAN+rVV10", "program": "our DFT code", "energy_above_hull_meV_per_atom": 354, "magnetic_order": "none"}, "notes_on_the_results": {"notes": ["What a shell has below the lowest energy that is counted, as in the 2s bands of N, O and F, is left out, so its count can be short. That limit may run through a band here, so the marks and centres of H 1s may depend on it.", "The remaining notes are on the crystal's structure and ground state.", "Its volume ends 7% smaller than in the measured structure from which it began. The calculation leaves out thermal and zero-point expansion.", "Another structure of this formula, in space group P2_1/c too, made of separate C₆H₄O₂SCl₂ molecules whose atoms are bonded differently, lies 89 meV per atom below the crystal."]}, "run_times": {"this_property": ["Our DFT code, r²SCAN+rVV10 single point with density of states (60 atoms, 60 k-points, 231-point k-mesh for the density of states): 1.8 min on 16 vCPUs (AMD EPYC)."]}}